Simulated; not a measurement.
{"formula": "C8H4O4Zn", "space_group": "P2_1/c", "property": "orbital make-up of the electronic states", "method": {"name": "r²SCAN+rVV10, with Löwdin's projections of the states", "program": "our DFT code", "known_error": "In our tests on 61 crystals, our DFT code and VASP agreed within 0.05 eV on a centre and 1 point on a share nine times in ten, but another choice of orbitals often changes a share by 10 to 60% of itself, and typically moves a centre by 0.1 eV, or by 0.3 for an early metal's d and 0.7 for a metal's p."}, "notes": ["Our DFT code projects the states on free atoms' orbitals, made orthogonal by Löwdin's method, and our own script averages over energy, so counts and shares are approximate.", "A shell's centre is the mean energy of the middle 80% of its filled states, over all its element's atoms, and its marks are the means around their 10% and 90% points. Its count includes its share of the bonds, so a formally empty shell has one too.", "What a shell has below the lowest energy that is counted, as in the 2s bands of N, O and F, is left out, so its count can be short.", "In our tests against measurement (in arXiv:1505.05245 and arXiv:2007.11150), r²SCAN put the d states of Zn and Cd 1.6 to 3.2 eV too high.", "Energies are from the valence-band top, and states are counted down to −12 eV, or −17 for Zn 3d. A shell may have gaps between its marks, so its centre is a mean and needn't be a level. Weight in a distant band can pull a mark far out, and the centre too.", "The shares of the highest filled and the lowest empty state are means over any states that are degenerate with them. Those within 0.3 eV can differ, since a flatter band nearby can outweigh that state.", "The rest of the states lies in shells that aren't named, such as most elements' outer s, or in no orbital, as between the atoms. Most metals' empty p shells aren't projected on, so their neighbours' counts and shares take in part of that weight.", "The remaining notes are on the crystal's structure and ground state.", "The gap in r²SCAN+rVV10 is typically 20 to 30% too narrow, by our tests."], "structure": {"cell": {"a": 10.424, "b": 5.226, "c": 13.72, "beta": 109.76}, "sites": [["Zn", "4e", 0.0561, 0.0395, 0.3767], ["H", "4e", 0.307, 0.5536, 0.4637], ["H", "4e", 0.3636, -0.0206, 0.7622], ["H", "4e", 0.4868, 0.217, 0.508], ["H", "4e", 0.5151, 0.5667, 0.1585], ["C", "4e", 0.1346, 0.6684, 0.5605], ["C", "4e", 0.1694, 0.1781, 0.2425], ["C", "4e", 0.2375, 0.0408, 0.0887], ["C", "4e", 0.2527, 0.203, 0.1732], ["C", "4e", 0.3218, 0.0728, 0.0293], ["C", "4e", 0.3522, 0.1065, 0.6972], ["C", "4e", 0.4213, 0.2393, 0.5541], ["C", "4e", 0.4367, 0.0793, 0.6383], ["O", "4e", 0.045, 0.6661, 0.6041], ["O", "4e", 0.066, 0.1821, 0.7291], ["O", "4e", 0.1456, 0.6659, 0.9978], ["O", "4e", 0.2098, 0.4695, 0.8196]], "relaxed_in": "r²SCAN+rVV10", "starting_structure": "a measured one from the Crystallography Open Database"}, "values": {"filled_shells": {"Zn 3d": {"electrons_per_atom": 9.9, "centre_eV": -4.1, "lower_mark_eV": -5.9, "upper_mark_eV": -2.5}, "H 1s": {"electrons_per_atom": 0.7, "centre_eV": -5.1, "lower_mark_eV": -9.4, "upper_mark_eV": -2.6}, "C 2p": {"electrons_per_atom": 2.6, "centre_eV": -4.42, "lower_mark_eV": -9.2, "upper_mark_eV": -0.5}, "O 2p": {"electrons_per_atom": 4.8, "centre_eV": -3.26, "lower_mark_eV": -7.6, "upper_mark_eV": -0.6}}, "shares_within_0.3_eV_of_the_valence_band_top_percent": {"C 2p": 58, "O 2p": 38, "Zn 3d": 4, "the rest": 1}, "shares_within_0.3_eV_of_the_conduction_band_bottom_percent": {"C 2p": 78, "O 2p": 16, "the rest": 6}, "shares_of_the_highest_filled_state_percent": {"C 2p": 55, "O 2p": 39, "Zn 3d": 5, "the rest": 1}, "shares_of_the_lowest_empty_state_percent": {"C 2p": 77, "O 2p": 16, "the rest": 7}}, "ground_state": {"method": "r²SCAN+rVV10", "program": "our DFT code", "energy_above_hull_meV_per_atom": 192, "magnetic_order": "none"}, "run_times": {"this_property": ["Our DFT code, r²SCAN+rVV10 single point with density of states (68 atoms, 45 k-points, 330-point k-mesh for the density of states): 2.2 min on 16 vCPUs (AMD EPYC)."]}}